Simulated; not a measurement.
{"formula": "Hf3ZrO8", "space_group": "P-1", "property": "point defect", "of": {"defect": "O vacancy", "site": ["O", "2i", 0.4289, 0.3458, 0.8335]}, "method": {"name": "r²SCAN supercell at one k-point, searched from several starting structures in PBEsol, relaxed in VASP, given its energies by single points in our DFT code, corrected for its size, and set against HSE06's band edges", "program": "VASP 6.6.1 for the supercells' structures, with our DFT code for their energies, our DFT code for the band edges and the permittivity, and pydefect 0.10.1 for the correction", "known_error": "Seven anion vacancies' levels were 0.6 eV from measured ones on average; formation energies were 0.5 eV off for Schottky and Frenkel pairs, nearly all in halides, and a like calculation of neutral oxygen vacancies was 0.8 eV off. All those tests but the oxygen vacancies' had VASP's energies for the supercells, and not our DFT code's. The cells weren't relaxed again in our DFT code, which would usually change the energies only slightly. A capture's relaxation and emission peak are more sensitive to that."}, "notes": ["The remaining notes are on the crystal's structure and ground state.", "The gap in r²SCAN is typically 20 to 30% too narrow, by our tests."], "caution": "Some of these results are doubtful; see the notes after them.", "structure": {"cell": {"a": 5.124, "b": 5.304, "c": 10.385, "alpha": 89.94, "beta": 89.92, "gamma": 80.54}, "sites": [["Hf", "2i", 0.2232, 0.2082, 0.4791], ["Hf", "2i", 0.2236, 0.2084, 0.9794], ["Hf", "2i", 0.2244, 0.7089, 0.7712], ["Zr", "2i", 0.224, 0.7088, 0.2711], ["O", "2i", 0.0497, 0.9791, 0.1281], ["O", "2i", 0.0504, 0.4769, 0.1206], ["O", "2i", 0.0526, 0.9777, 0.6284], ["O", "2i", 0.0536, 0.4797, 0.6207], ["O", "2i", 0.4289, 0.3458, 0.8335], ["O", "2i", 0.4303, 0.342, 0.3333], ["O", "2i", 0.4306, 0.844, 0.4175], ["O", "2i", 0.4314, 0.8451, 0.9164]], "relaxed_in": "r²SCAN", "starting_structure": "an ordered model of a disordered alloy, made by putting other elements into a structure from the Materials Project or the Crystallography Open Database and relaxing it with the learned potential PET-OMat"}, "values": {"host_band_gap_eV": 5.51, "stable_charges": [2, 1, 0], "further_charges_may_be_stable": true, "transition_levels": [{"charges": "+2/+1", "above_valence_band_eV": 3.48, "below_conduction_band_eV": 2.03}, {"charges": "+1/0", "above_valence_band_eV": 4.05, "below_conduction_band_eV": 1.46}], "formation_energy_with_fermi_level_at_valence_band_top_eV": {"+2": -6.22, "+1": -2.74, "0": 1.32}, "formation_energy_with_fermi_level_in_mid_gap_eV": -0.71, "growth_for_these_energies": {"favours_the_defect": "most", "chemical_potentials_from_elements_at_0_K_eV": {"O": -5.42}, "in_equilibrium_with": ["solid HfO₂ from the Materials Project", "solid ZrO (structure by analogy)"]}, "opposite_growth": {"chemical_potentials_from_elements_at_0_K_eV": {"O": -1.1}, "in_equilibrium_with": ["O₂ gas at 1000 K and 1 bar"], "adds_to_formation_energy_eV": 4.32}, "unpaired_electrons": {"+2": 0, "+1": 1, "0": 0}, "capture_of_a_carrier": {"charge_before": 1, "captures": "hole", "zero_phonon_line_eV": 3.48, "relaxation_energy_eV": null, "mean_phonon_energy_meV": null, "huang_rhys_factor": null, "classical_barrier_to_nonradiative_capture_eV": null, "emission_peak_if_radiative_eV": null, "emission_width_at_300_K_eV": null}}, "ground_state": {"method": "r²SCAN", "program": "our DFT code", "energy_above_hull_meV_per_atom": 0, "magnetic_order": "none"}, "notes_on_the_results": {"notes": ["Charges from +2 to 0 were calculated, in a supercell of 96 atoms whose images lie 10.6 Å apart. There, at one mean-value k-point, away from Γ, VASP relaxed eight defect structures with PBEsol, and then, with r²SCAN, the best at each charge that the defect held. A relaxation stops, often at its first step in the second functional, once it is predicted to gain under 4 meV more in the first or 8 meV in the second, and that gain is counted. One that runs out of steps may have up to 50 meV left. The size correction (after Kumagai and Oba) uses a static permittivity of 15 to 21 by axis. Of three sites it is on the one that is lowest at a charge of +2, by 0.61 and 0.68 eV in PBEsol. Its other charges were started only there, and on another site its levels may differ. Of the eight sites that O has, only three were calculated.", "Aligned by the mean electrostatic potential, HSE06's valence-band top lies 0.69 eV below r²SCAN's, and its conduction-band bottom 0.42 eV above r²SCAN's, whose gap is 4.40 eV with the supercell's settings. These values leave out spin–orbit coupling, which hardly changes the ground state's gap. Unless it is said below, a deep level stays put while those edges move, so its depth changes by that edge's shift.", "The formation energies and levels are from single points in our DFT code with r²SCAN, at the same k-point, on the structures that VASP relaxed: the perfect cell's and the defect's at charges of +2, +1 and 0. The elements' energies are our DFT code's too, as the chemical potentials are. The structures, the spins, the orbitals that decide which states count and the relaxation that follows a capture are VASP's. So are r²SCAN's own gap and band edges above, and the energy by which the perfect crystal traps a carrier, which therefore compares only roughly with the energies here.", "At a charge of +2, its 2 nearest Hf (at first 2.04 to 2.14 Å away) move about 0.2 Å outwards, and its nearest Zr (at first 2.06 Å away) moves about 0.25 Å outwards. At a charge of +1, with one unpaired electron and 73% of the atoms' spin on one Zr and two Hf, its 2 nearest Hf (at first 2.04 to 2.14 Å away) move about 0.1 Å outwards, and its nearest Zr (at first 2.06 Å away) moves about 0.1 Å outwards. At a charge of 0, its 2 nearest Hf (at first 2.04 to 2.14 Å away) move by under 0.05 Å on average, and its nearest Zr (at first 2.06 Å away) moves by under 0.05 Å on average.", "At a charge of +1 the defect can capture a hole from the valence-band top, which frees 3.48 eV. The energy that the atoms then give to phonons is too sensitive to the small forces that were left on the initial structure, so it isn't given, and nor is what follows from it. Any error in HSE06's gap passes into these energies. The hole is taken from its band's edge, though by this method it first traps itself in this crystal, by 0.39 eV, which would lower the zero-phonon line by as much.", "No run was made at a negative charge, since the search stops where PBEsol shows no level of the defect's own for more electrons, so such a state isn't ruled out.", "O₂ is taken as no richer than at 1000 K and 1 bar, and all else is at 0 K. With the Fermi level less than 3.11 eV above the valence-band top its energy is below zero, so it would form until it had pushed the Fermi level back.", "HSE06 often makes so wide a gap too narrow, by a few tenths of an eV or, in the widest, by over 2 eV, so levels may lie further from one edge or both than is given, and one just inside the true gap may be missed. The edges' error also passes into the formation energies of charged states, and of those with a shallow or localised carrier."]}, "run_times": {"this_property": ["Our DFT code, r²SCAN single point, 5 runs: from 18 s (24 atoms, 40 k-points) to 1.9 min (95 atoms, 1 k-point, spin-polarised, charged cell) on 4 vCPUs, summing to 4.7 min.", "Our DFT code, HSE06 single point with band energies (24 atoms, 18 k-points, bands at 2 k-points): 1.8 min on 16 vCPUs (AMD EPYC).", "Our DFT code, r²SCAN single point with band energies (24 atoms, 72 k-points, bands at 4 k-points): 12 s on 16 vCPUs (AMD EPYC).", "Our DFT code, r²SCAN DFPT Γ-point phonons, permittivity and Born charges with their ground state (24 atoms, 40 k-points, further k-points of its own for the field's response): 94 s on 16 vCPUs (AMD EPYC).", "pydefect, finite-size charge corrections, 10 runs: 2 to 3 s each on 4 vCPUs (AMD EPYC), summing to 25 s.", "Its runs, timed or not, include those on the perfect crystal, and any on an element, but not those behind its hull of competing phases."]}}